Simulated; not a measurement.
{"formula": "NaNS2O4F2", "space_group": "P2_1/c", "property": "refractive index and optical absorption", "method": {"name": "r²SCAN by independent particles, moved to HSE06's gap, without excitons, local fields, phonons or spin–orbit coupling", "program": "dft", "known_error": "In our tests on 54 crystals with direct gaps over 1.2 eV, it missed the refractive index measured below the gap by 3% on average, while Abbe numbers were about a quarter too high, and absorption near the edge was often only half the measured."}, "notes": ["The onsets share the error of HSE06's gap. In our tests on 19 crystals other than halides to which it gave over 6 eV, HSE06 missed the measured gap, mostly an edge of absorption, by 0.65 eV on average, and was usually too narrow.", "The remaining notes are on the crystal's structure and ground state.", "The gap in r²SCAN is typically 20 to 30% too narrow, by our tests."], "structure": {"cell": {"a": 7.424, "b": 9.132, "c": 8.859, "beta": 106.33}, "sites": [["Na", "4e", 0.2552, 0.013, 0.4364], ["N", "4e", 0.3204, 0.6993, 0.1421], ["S", "4e", 0.122, 0.725, 0.6103], ["S", "4e", 0.4893, 0.2247, 0.7688], ["O", "4e", -0.0151, 0.6656, 0.0451], ["O", "4e", 0.0951, 0.6319, 0.7314], ["O", "4e", 0.3408, 0.1727, 0.2541], ["O", "4e", 0.4933, 0.14, 0.6329], ["F", "4e", 0.1177, 0.6188, 0.4696], ["F", "4e", 0.4605, 0.1062, 0.8891]], "relaxed_in": "r²SCAN", "starting_structure": "a measured one from the Crystallography Open Database"}, "values": {"refractive_index_at_long_wavelengths": 1.51, "electronic_permittivity": 2.29, "refractive_index_at_589_nm": 1.52, "refractive_index_at_589_nm_by_polarisation": {"at 4° from c": 1.49, "along b": 1.51, "nearly perpendicular to the bc plane": 1.56}, "birefringence_at_long_wavelengths": 0.067, "birefringence_at_589_nm": 0.072, "abbe_number": 72, "onset_of_direct_absorption_at_1_per_μm_eV": 8.39, "onset_above_band_gap_eV": 0.74, "onset_of_direct_absorption_at_10_per_μm_eV": 8.44, "direct_absorption_at_589_nm_per_μm": 0, "efficiency_of_an_ideal_solar_cell_0.5_μm_thick_by_direct_absorption_percent": 0.0}, "ground_state": {"method": "r²SCAN", "program": "dft", "energy_above_hull_meV_per_atom": 109, "magnetic_order": "none"}, "notes_on_the_results": {"notes": ["Every transition is moved up by 1.13 eV, which makes the least direct gap 7.64 eV, as in HSE06. That is also its band gap.", "The transition across r²SCAN's least direct gap, at Γ, is weak: its Kane energy 2|p|²/m is 0.03 eV, as a mean over polarisations. The first transition at that point whose mean Kane energy is 1 eV or more lies 1.04 eV higher.", "Direct absorption that is under 1 per μm, but can still matter in a thick piece, begins at the least direct gap of 7.64 eV.", "Some polarisation reaches 1 per μm at 8.38 eV, and at 8.93 eV all of them do, a spread of 0.56 eV. The first polarisation lies at 27° from a and the last at 3° from c, 82° apart.", "Up to 15 eV, the mean ε₂, smoothed by 0.1 eV, has 6 peaks, of which the lowest in energy and the most prominent are 1.8 at 9.1 eV, 2.9 at 11.0 eV, 3.1 at 11.9 eV and 2.5 at 14.7 eV."]}, "run_times": {"this_property": ["HSE06 single point with band energies (40 atoms, 12 k-points, bands at 6 k-points): 32 s on 16 vCPUs (AMD EPYC).", "r²SCAN single point with independent-particle optics (40 atoms, 36 k-points, 267 bands, k·p interpolation between the k-points): 47 s on 16 vCPUs (AMD EPYC).", "r²SCAN single point with independent-particle optics (40 atoms, 36 k-points, 1 k-point for the optics, 91 empty bands): 23 s on 16 vCPUs (AMD EPYC).", "Together these used 27 vCPU-minutes."]}}